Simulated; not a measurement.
{"formula": "ZrFe4Ga", "space_group": "F-43m", "property": "orbital make-up of the electronic states", "method": {"name": "r²SCAN, with Löwdin's projections of the states", "program": "our DFT code", "known_error": "In our tests on 61 crystals, our DFT code and VASP agreed within 0.05 eV on a centre and 1 point on a share nine times in ten, but another choice of orbitals often changes a share by 10 to 60% of itself, and typically moves a centre by 0.1 eV, or by 0.3 for an early metal's d and 0.7 for a metal's p."}, "notes": ["Our DFT code projects the states on free atoms' orbitals, made orthogonal by Löwdin's method, and our own script averages over energy, so counts and shares are approximate.", "A shell's centre is the mean energy of the middle 80% of its filled states, over all its element's atoms, and its marks are the means around their 10% and 90% points. Its count includes its share of the bonds, so a formally empty shell has one too.", "Energies are from the Fermi level, and states are counted down to −12 eV, or −17 for Zr 4d, Ga 4s and Ga 4p. A shell may have gaps between its marks, so its centre is a mean and needn't be a level. Weight in a distant band can pull a mark far out, and the centre too.", "Densities of states are of both spins, and are converged to about 5%, except beside narrow peaks and in dips. Those at the Fermi level are averaged over about 0.1 eV, so beside a steep edge they take in its tail.", "The rest of the states lies in shells that aren't named, such as most elements' outer s, or in no orbital, as between the atoms. Most metals' empty p shells aren't projected on, so their neighbours' counts and shares take in part of that weight.", "The remaining notes are on the crystal's structure and ground state.", "r²SCAN puts the magnetic metals Cr, Fe and Co too low in energy beside many of their compounds, so one that has been made can seem unstable, most of all where that element is among its competing phases.", "r²SCAN can give a metal moments that are too large, or that the real one lacks, and can choose the wrong order."], "structure": {"cell": {"a": 6.908}, "sites": [["Zr", "4a", 0, 0, 0], ["Fe", "16e", 0.6253, 0.6253, 0.6253], ["Ga", "4c", 0.25, 0.25, 0.25]], "relaxed_in": "r²SCAN", "starting_structure": "a calculated one from the Alexandria database"}, "values": {"filled_shells": {"Zr 4d": {"electrons_per_atom": 3.3, "centre_eV": -2.37, "lower_mark_eV": -5.2, "upper_mark_eV": -0.5}, "Fe 3d": {"electrons_per_atom": 6.8, "centre_eV": -2.34, "lower_mark_eV": -4.2, "upper_mark_eV": -0.7}, "Ga 4s": {"electrons_per_atom": 1.3, "centre_eV": -7.14, "lower_mark_eV": -8.5, "upper_mark_eV": -2.7}, "Ga 4p": {"electrons_per_atom": 2.6, "centre_eV": -3.42, "lower_mark_eV": -5.7, "upper_mark_eV": -0.9}}, "states_at_the_fermi_level_per_eV_per_atom": 0.92, "mean_states_per_eV_per_atom_in_ranges_from_the_fermi_level": {"−1.5 to 0 eV": 1.19, "−0.3 to 0 eV": 1.14, "0 to 0.3 eV": 0.58, "0 to 1.5 eV": 0.56}, "shares_at_the_fermi_level_percent": {"Fe 3d": 67, "Zr 4d": 13, "Ga 4p": 7, "the rest": 12}, "states_at_the_fermi_level_per_eV_per_atom_of_its_element": {"Zr 4d": 0.73, "Fe 3d": 0.92, "Ga 4s": 0.024, "Ga 4p": 0.37}}, "ground_state": {"method": "r²SCAN", "program": "our DFT code", "energy_above_hull_meV_per_atom": 115, "magnetic_order": "ferrimagnetic"}, "notes_on_the_results": {"notes": ["Within 1.5 eV of the Fermi level the density of states, per eV and atom and averaged over about 0.1 eV, is highest (2.04) at −1.40 eV. Within 1.5 eV of the Fermi level it is lowest (0.29) at +0.90 eV."]}, "run_times": {"this_property": ["Our DFT code, r²SCAN single point with density of states (6 atoms, 9×9×9 k-mesh, 17×17×17 k-mesh for the density of states, spin-polarised): 75 s on 4 vCPUs (AMD EPYC)."]}}